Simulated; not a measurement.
{"formula": "Y3Ga5O12", "space_group": "Ia-3d", "property": "the elastic constants, and the bulk, shear and Young's moduli", "method": {"name": "small strains, starting from the crystal as relaxed in r²SCAN+rVV10", "program": "our DFT code", "run_in": "r²SCAN+rVV10", "as_run": ["Our DFT code strained the relaxed crystal, in r²SCAN+rVV10."], "in_general": "The cell is strained slightly along each independent direction, its atoms are relaxed, and the elastic constants are read from the stresses, in the ground state's own method and magnetic order. The moduli are Hill's means for a dense polycrystal at 0 K. They say how a perfect crystal gives at first, and nothing of when it yields or breaks. Our DFT code, VASP or ABINIT gives the forces and stresses, and our own scripts fit the constants to them. Outside our DFT code they also relax the atoms, and they correct VASP's stress for its cutoff."}, "notes": ["Our DFT code strained the relaxed crystal, in r²SCAN+rVV10."], "structure": {"cell": {"a": 12.25}, "sites": [["Y", "24c", 0.125, 0, 0.25], ["Ga", "16a", 0, 0, 0], ["Ga", "24d", 0.375, 0, 0.25], ["O", "96h", 0.0277, 0.0556, 0.6498]], "relaxed_in": "r²SCAN+rVV10", "starting_structure": "a measured one from the Crystallography Open Database"}, "values": {"bulk_modulus_in_GPa": 180, "shear_modulus_in_GPa": 91, "Young's_modulus_in_GPa": 233}, "notes_on_the_results": {"notes": ["Elastic constants in GPa (atoms relaxed under strains of about 1%): C₁₁ = 295, C₁₂ = 123, C₄₄ = 94.1.", "A polycrystal, by Hill's mean: bulk modulus 180 GPa, shear modulus 90.7 GPa, Young's modulus 233 GPa, Poisson's ratio 0.28."]}, "run_times": {"this_calculation": ["Our DFT code, r²SCAN+rVV10 relaxation in a fixed cell for the elastic constants, 2 runs (80 atoms, 3×3×3 k-mesh, 6 steps): 2.9 to 3.0 min each on 16 vCPUs (AMD EPYC)."]}}